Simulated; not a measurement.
{"formula": "V3Al2N", "space_group": "P4_132", "property": "Bader charges", "method": {"name": "r²SCAN, with Bader's analysis of the density", "program": "our DFT code", "known_error": "In our tests on over 100 crystals, our DFT code's and VASP's mean charges of an element differed by 0.01 e in the median, and by about 0.3 e at most, in perchlorates, where our DFT code's match a calculation with all the electrons."}, "notes": ["A Bader charge is not an oxidation state: in a salt it's usually smaller, and in an alloy it also counts how the atoms share the space.", "Our own script averages the atoms' charges, and gives any maximum of the density on a bond between two like atoms of a non-metal or metalloid to those atoms.", "Electrons between the atoms, as in an electride, count as an atom's unless the density has a maximum there."], "caution": "Some of these results are doubtful; see the notes after them.", "values": {"mean_charges_e": {"V": 0.71, "Al": null, "N": -1.7}, "mean_basin_volumes_Å3": {"V": 11.2, "Al": 11.6, "N": 10.0}, "electrons_outside_the_atoms_per_formula_unit": null}, "structure": {"cell": {"a": 6.588}, "sites": [["V", "12d", 0.125, 0.2068, 0.4568], ["Al", "8c", 0.07, 0.07, 0.07], ["N", "4a", 0.375, 0.375, 0.375]], "relaxed_in": "r²SCAN", "starting_structure": "a calculated one from the Alexandria database"}, "ground_state": {"method": "r²SCAN", "program": "our DFT code", "energy_above_hull_meV_per_atom": 21, "magnetic_order": "none"}, "notes_on_the_results": {"notes": ["The density has maxima away from the nuclei, whose 1.19 electrons per formula unit belong to no atom.", "Some are so faint that a small change of the density could remove them. Al has +0.38 e with them and about −0.22 without, so its charge is not settled.", "The basins leave out 6% of the cell, where the density is under 0.001 electrons per bohr³ or belongs to no atom."]}, "run_times": {"this_property": ["Our DFT code, r²SCAN single point with Bader charges (24 atoms, 500 k-points): 39 s on 16 vCPUs (AMD EPYC)."]}}